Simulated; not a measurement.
{"formula": "Ag4SnP10", "space_group": "R3m", "property": "orbital make-up of the electronic states", "method": {"name": "r²SCAN, with Löwdin's projections of the states", "program": "our DFT code", "known_error": "In our tests on 61 crystals, our DFT code and VASP agreed within 0.05 eV on a centre and 1 point on a share nine times in ten, but another choice of orbitals often changes a share by 10 to 60% of itself, and typically moves a centre by 0.1 eV, or by 0.3 for an early metal's d and 0.7 for a metal's p."}, "notes": ["Our DFT code projects the states on free atoms' orbitals, made orthogonal by Löwdin's method, and our own script averages over energy, so counts and shares are approximate.", "A shell's centre is the mean energy of the middle 80% of its filled states, over all its element's atoms, and its marks are the means around their 10% and 90% points. Its count includes its share of the bonds, so a formally empty shell has one too.", "Energies are from the Fermi level, and states are counted down to −12 eV, or −17 for Sn 5s, Sn 5p and P 3p. A shell may have gaps between its marks, so its centre is a mean and needn't be a level. Weight in a distant band can pull a mark far out, and the centre too.", "Densities of states are of both spins, and are converged to about 5%, except beside narrow peaks and in dips. Those at the Fermi level are averaged over about 0.1 eV, so beside a steep edge they take in its tail.", "The rest of the states lies in shells that aren't named, such as most elements' outer s, or in no orbital, as between the atoms. Most metals' empty p shells aren't projected on, so their neighbours' counts and shares take in part of that weight.", "These states are calculated without spin–orbit coupling, which would split Sn 5p."], "values": {"filled_shells": {"Ag 4d": {"electrons_per_atom": 9.8, "centre_eV": -4.82, "lower_mark_eV": -5.9, "upper_mark_eV": -3.1}, "Sn 5s": {"electrons_per_atom": 1.6, "centre_eV": -7.61, "lower_mark_eV": -10.5, "upper_mark_eV": -2.6}, "Sn 5p": {"electrons_per_atom": 2.3, "centre_eV": -3.9, "lower_mark_eV": -9.0, "upper_mark_eV": -1.4}, "P 3p": {"electrons_per_atom": 3.5, "centre_eV": -4.58, "lower_mark_eV": -9.9, "upper_mark_eV": -1.2}}, "states_at_the_fermi_level_per_eV_per_atom": 0.018, "mean_states_per_eV_per_atom_in_ranges_from_the_fermi_level": {"−1.5 to 0 eV": 0.33, "−0.3 to 0 eV": 0.031, "0 to 0.3 eV": 0.012, "0 to 1.5 eV": 0.17}, "shares_at_the_fermi_level_percent": {"P 3p": 60, "Ag 4d": 12, "Sn 5s": 6, "Sn 5p": 6, "the rest": 16}, "states_at_the_fermi_level_per_eV_per_atom_of_its_element": {"Ag 4d": 0.009, "Sn 5s": 0.017, "Sn 5p": 0.016, "P 3p": 0.017}}, "structure": {"cell": {"a": 7.491, "c": 18.731}, "sites": [["Ag", "3a", 0, 0, 0], ["Ag", "9b", 0.1359, 0.8641, 0.463], ["Sn", "3a", 0, 0, 0.5859], ["P", "3a", 0, 0, 0.1308], ["P", "9b", 0.1544, 0.8456, 0.329], ["P", "9b", 0.1745, 0.8255, 0.8341], ["P", "9b", 0.1746, 0.8254, 0.9504]], "relaxed_in": "r²SCAN", "starting_structure": "a calculated one, made by putting other elements into a structure from the Materials Project or the Crystallography Open Database and relaxing it with the learned potential PET-OMat"}, "ground_state": {"method": "r²SCAN", "program": "our DFT code", "energy_above_hull_meV_per_atom": 5, "magnetic_order": "none"}, "notes_on_the_results": {"notes": ["Within 1.5 eV of the Fermi level the density of states, per eV and atom and averaged over about 0.1 eV, is highest (0.57) at −1.40 eV. Within 1.5 eV of the Fermi level it is lowest (0.011) at +0.15 eV."]}, "run_times": {"this_property": ["Our DFT code, r²SCAN single point with density of states (15 atoms, 6×6×6 k-mesh, 11×11×11 k-mesh for the density of states): 52 s on 16 vCPUs (AMD EPYC)."]}}